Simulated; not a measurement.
{"formula": "MnN2S2", "space_group": "P-1", "property": "refractive index and optical absorption", "method": {"name": "r²SCAN+rVV10 by independent particles, moved to HSE06's gap, without excitons, local fields, phonons or spin–orbit coupling", "program": "dft", "known_error": "We have no test on magnets, and in our tests on 54 other crystals with direct gaps over 1.2 eV, it missed the refractive index measured below the gap by 3% on average."}, "notes": ["In a magnet one shift for all transitions is crude, and those within an ion's own shell, which colour many such crystals, are missing. Local fields would lower the index and the absorption most for light polarised perpendicular to its layers. In our tests on four layered semiconductors, that index less the one within the layers was 0.2 to 0.6 too high, so a large birefringence may be half the real one, and a small one many times too small or of the wrong sign.", "The onsets share the error of HSE06's gap. In our tests on 44 magnetic insulators of 3d metals, HSE06 missed the measured gap, mostly an edge of absorption, by 0.7 eV on average, and was usually too wide.", "The remaining notes are on the crystal's structure and ground state.", "The crystal's structure is within 0.1 Å of space group C2/m.", "Without a U, the gap in r²SCAN+rVV10 of a compound with moments on an open d shell can be several times too narrow.", "r²SCAN+rVV10 can choose the wrong magnetic order, or give one to a crystal that really has none."], "caution": "The crystal's structure or ground state is in some doubt; see the notes after the results.", "structure": {"cell": {"a": 3.358, "b": 5.767, "c": 9.61, "alpha": 88.12, "beta": 85.89, "gamma": 89.88}, "sites": [["Mn", "2i", 0.25, 0.246, 0.0006], ["N", "2i", 0.1961, 0.2359, 0.4501], ["N", "2i", 0.3038, 0.2654, 0.5528], ["S", "2i", 0.2226, 0.5771, 0.135], ["S", "2i", 0.2782, 0.9231, 0.8601]], "relaxed_in": "r²SCAN+rVV10", "starting_structure": "a calculated one from the Alexandria database"}, "values": {"refractive_index_at_long_wavelengths": 2.82, "electronic_permittivity": 8.04, "refractive_index_at_589_nm": 2.98, "refractive_index_at_589_nm_by_polarisation": {"at 34° from c": 2.62, "at 30° from a": 2.73, "at 6° from b": 3.54}, "birefringence_at_long_wavelengths": 0.753, "birefringence_at_589_nm": 0.921, "abbe_number": null, "onset_of_direct_absorption_at_1_per_μm_eV": 1.48, "onset_above_band_gap_eV": 0.5, "onset_of_direct_absorption_at_10_per_μm_eV": 1.77, "direct_absorption_at_589_nm_per_μm": 22, "efficiency_of_an_ideal_solar_cell_0.5_μm_thick_by_direct_absorption_percent": 19.3}, "ground_state": {"method": "r²SCAN+rVV10", "program": "dft", "energy_above_hull_meV_per_atom": 17, "magnetic_order": "antiferromagnetic"}, "notes_on_the_results": {"notes": ["Every transition is moved up by 0.66 eV, which makes the least direct gap 1.33 eV, as in HSE06. The band gap in HSE06 is 0.99 eV, and without phonons nothing is absorbed between the two.", "The transition across r²SCAN+rVV10's least direct gap is forbidden or nearly so: its Kane energy 2|p|²/m is under 0.01 eV. The first transition at that point whose mean Kane energy is 1 eV or more lies 1.27 eV higher.", "Some polarisation reaches 1 per μm at 1.46 eV, and at 1.95 eV all of them do, a spread of 0.49 eV. The first polarisation lies at 5° from a and the last nearly perpendicular to the ab plane, 89° apart.", "Up to 8 eV, the mean ε₂, smoothed, has peaks of 6.4 at 2.0 eV and 9.2 at 3.3 eV.", "Light of 589 nm lies above the direct gap, so the index there is the real part of a complex one, which we haven't tested and which can change fast with the wavelength. The mean index doesn't rise from 656 nm to 486, where it is 3.40 and 3.21, so it has no Abbe number.", "The mean indices, the absorption, its onsets and the efficiency are from n and k averaged over the three principal polarisations, whose permittivities are the eigenvalues of the complex tensor. The electronic permittivity is the mean of those eigenvalues in the static limit, and so needn't be the mean index squared. At 589 nm the three polarisations have indices of 2.61, 2.76 and 3.57, and coefficients 4πk/λ of 2.0, 19 and 45 per μm. The principal polarisations aren't all linear here, so their indices differ from those of linear ones, which give the birefringence. The onsets that are given for single polarisations are for linear ones, which needn't be these. Where the polarisations differ much, a real film or powder can be far from their mean, depending on its grains' size and orientation.", "Sunlight (AM1.5G) offers 48.8 mA/cm² above the band gap of 0.99 eV, of which a film 500 nm thick on a mirror, with no reflection at its front, absorbs 30.5 by direct transitions. With only the radiative loss of a perfect absorber with that gap, a film's efficiency would be 19.3%. With so indirect a gap a real film also absorbs with a phonon's help, as silicon does, and could be far more efficient.", "The remaining notes are on the crystal's structure and ground state.", "The crystal's relaxation began in space group C2/m with 5 atoms in the primitive cell, and didn't keep that symmetry.", "A non-collinear magnetic order, of which none was calculated, is likely to be lower."]}, "run_times": {"this_property": ["HSE06 single point with band energies (20 atoms, 20 k-points, bands at 6 k-points, spin-polarised): 44 s on 16 vCPUs (AMD EPYC).", "PBEsol+U single point, 6 runs (20 atoms, 12 k-points, spin-polarised): 10 to 12 s each on 4 vCPUs (AMD EPYC), summing to 67 s.", "PBEsol+U search for the lowest filling of the orbitals (20 atoms, 12 k-points, spin-polarised, light settings): 40 s on 4 vCPUs (AMD EPYC).", "HSE06 single point with band energies (20 atoms, 20 k-points, bands at 6 k-points, spin-polarised): 8.3 min on 16 vCPUs (AMD EPYC).", "r²SCAN+rVV10 single point with independent-particle optics, 2 runs (20 atoms, 144 k-points, spin-polarised): 56 s (1 k-point for the optics, 48 empty bands) and 25 min (93 empty bands) on 16 vCPUs (AMD EPYC).", "Together these used 9.4 vCPU-hours."]}}